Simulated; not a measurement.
{"formula": "BaGd2CoO5", "space_group": "Immm", "property": "orbital make-up of the electronic states", "method": {"name": "r²SCAN+U (U = 2.3 eV on Co), with Löwdin's projections of the states", "program": "our DFT code", "known_error": "In our tests on eleven compounds of Cr to Ni, VASP's U, which acts on other orbitals than our DFT code's, gave the d states 1 to 9 points more of the valence edge, in one made the lowest empty state another band's, and moved the d states' centre up by up to 0.4 eV and the anion's p down by up to 0.6 in the five where those were compared, while another choice of orbitals often changes a share by 10 to 60% of itself."}, "notes": ["Our DFT code projects the states on free atoms' orbitals, made orthogonal by Löwdin's method, and our own script averages over energy, so counts and shares are approximate.", "A shell's centre is the mean energy of the middle 80% of its filled states, over all its element's atoms, and its marks are the means around their 10% and 90% points. Its count includes its share of the bonds, so a formally empty shell has one too.", "What a shell has below the lowest energy that is counted, as in the 2s bands of N, O and F, is left out, so its count can be short.", "r²SCAN puts Gd's filled 4f states about 3 eV too high, and its empty ones too low.", "Energies are from the valence-band top, and states are counted down to −12 eV, or −17 for Ba 5p. A shell may have gaps between its marks, so its centre is a mean and needn't be a level. Weight in a distant band can pull a mark far out, and the centre too.", "The U lowers the filled states of the shell that it acts on and raises the empty ones, so these figures depend on its size.", "The shares of the highest filled and the lowest empty state are means over any states that are degenerate with them. Those within 0.3 eV can differ, since a flatter band nearby can outweigh that state.", "The rest of the states lies in shells that aren't named, such as most elements' outer s, or in no orbital, as between the atoms. Most metals' empty p shells aren't projected on, so their neighbours' counts and shares take in part of that weight.", "The empty d shell of Ba is projected on for the shares, and not for the counts.", "The d shells of Ba and Gd are wide enough to take in part of the neighbours' states, so their weight in the filled states can be too high.", "These states are calculated without spin–orbit coupling, which would split Ba 5p and Gd 4f.", "The remaining notes are on the crystal's structure and ground state.", "In our tests on oxides, the gap in r²SCAN with a U missed measured ones by 0.5 eV on average, and was about as often too wide as too narrow.", "r²SCAN+U can choose the wrong magnetic order, or give one to a crystal that really has none."], "caution": "The crystal's structure or ground state is in some doubt; see the notes after the results.", "values": {"filled_shells": {"Ba 5p": {"electrons_per_atom": 5.9, "centre_eV": -12.28, "lower_mark_eV": -12.5, "upper_mark_eV": -11.7}, "Gd 5d": {"electrons_per_atom": 1.3, "centre_eV": -3.24, "lower_mark_eV": -4.7, "upper_mark_eV": -1.7}, "Gd 4f": {"electrons_per_atom": 7.1, "centre_eV": -3.15, "lower_mark_eV": -3.5, "upper_mark_eV": -2.5}, "Co 3d": {"electrons_per_atom": 7.2, "centre_eV": -2.87, "lower_mark_eV": -5.3, "upper_mark_eV": -0.3}, "O 2p": {"electrons_per_atom": 5.0, "centre_eV": -2.72, "lower_mark_eV": -4.6, "upper_mark_eV": -1.2}}, "shares_within_0.3_eV_of_the_valence_band_top_percent": {"Co 3d": 56, "O 2p": 38, "Gd 5d": 2, "Gd 4f": 1, "Ba 5d": 1, "the rest": 2}, "shares_within_0.3_eV_of_the_conduction_band_bottom_percent": {"Ba 5d": 53, "Gd 5d": 31, "O 2p": 7, "Gd 4f": 5, "Co 3d": 1, "the rest": 3}, "shares_of_the_highest_filled_state_percent": {"Co 3d": 64, "O 2p": 32, "Gd 4f": 1, "Gd 5d": 1, "the rest": 2}, "shares_of_the_lowest_empty_state_percent": {"Ba 5d": 58, "Gd 5d": 29, "O 2p": 5, "Gd 4f": 4, "Co 3d": 1, "the rest": 3}}, "structure": {"cell": {"a": 3.779, "b": 5.841, "c": 11.611}, "sites": [["Ba", "2a", 0, 0, 0], ["Gd", "4j", 0.5, 0, 0.2964], ["Co", "2c", 0.5, 0.5, 0], ["O", "2d", 0.5, 0, 0.5], ["O", "8l", 0, 0.242, 0.3512]], "relaxed_in": "r²SCAN+U (U = 2.3 eV on Co)", "starting_structure": "a measured one from the Crystallography Open Database"}, "ground_state": {"method": "r²SCAN+U", "program": "our DFT code", "energy_above_hull_meV_per_atom": 0, "magnetic_order": "antiferromagnetic"}, "notes_on_the_results": {"notes": ["The highest energy at which Ba 5p holds most of the states is −11.85 eV, and the next band begins 5.15 eV above that.", "The remaining notes are on the crystal's structure and ground state.", "The electrons with a U may settle in several states, and this is the lowest that a search found in this cell."]}, "run_times": {"this_property": ["Our DFT code, r²SCAN+U single point with density of states, 2 runs (18 atoms, 100 k-points, 968-point k-mesh for the density of states, spin-polarised): 78 to 89 s each on 16 vCPUs (AMD EPYC).", "Of these, the runs added for the analysis of the shells (methods run: r²SCAN+U) used 24 vCPU-minutes.", "Of these, the runs added for the analysis of the band edges (methods run: r²SCAN+U) used 21 vCPU-minutes.", "A calculation may also rest on runs that weren't added for it."]}}